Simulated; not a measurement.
{"formula": "Pb2I3Br", "space_group": "P6_3mc", "property": "orbital make-up of the electronic states", "method": {"name": "r²SCAN+rVV10, with Löwdin's projections of the states", "program": "our DFT code", "known_error": "In our tests on 61 crystals, our DFT code and VASP agreed within 0.05 eV on a centre and 1 point on a share nine times in ten, but another choice of orbitals often changes a share by 10 to 60% of itself, and typically moves a centre by 0.1 eV, or by 0.3 for an early metal's d and 0.7 for a metal's p."}, "notes": ["Our DFT code projects the states on free atoms' orbitals, made orthogonal by Löwdin's method, and our own script averages over energy, so counts and shares are approximate.", "A shell's centre is the mean energy of the middle 80% of its filled states, over all its element's atoms, and its marks are the means around their 10% and 90% points. Its count includes its share of the bonds, so a formally empty shell has one too.", "Energies are from the valence-band top, and states are counted down to −17 eV. A shell may have gaps between its marks, so its centre is a mean and needn't be a level. Weight in a distant band can pull a mark far out, and the centre too.", "The shares of the highest filled and the lowest empty state are means over any states that are degenerate with them. Those within 0.3 eV can differ, since a flatter band nearby can outweigh that state.", "The rest of the states lies in shells that aren't named, such as most elements' outer s, or in no orbital, as between the atoms.", "These states are calculated without spin–orbit coupling, which would split Br 4p, I 5p and Pb 6p.", "The remaining notes are on the crystal's structure and ground state.", "Without spin–orbit coupling, the gap in r²SCAN+rVV10 of a halide of Tl or Pb is typically about 10% too narrow.", "With spin–orbit coupling a gap in r²SCAN+rVV10 is usually too narrow, so it needn't be nearer the real one than the gap without."], "values": {"filled_shells": {"Pb 6s": {"electrons_per_atom": 2.0, "centre_eV": -6.81, "lower_mark_eV": -8.3, "upper_mark_eV": -1.2}, "Pb 6p": {"electrons_per_atom": 1.5, "centre_eV": null, "lower_mark_eV": null, "upper_mark_eV": -1.4}, "I 5p": {"electrons_per_atom": 5.3, "centre_eV": -1.45, "lower_mark_eV": -3.0, "upper_mark_eV": -0.4}, "Br 4p": {"electrons_per_atom": 5.4, "centre_eV": -2.06, "lower_mark_eV": -3.4, "upper_mark_eV": -0.7}}, "shares_within_0.3_eV_of_the_valence_band_top_percent": {"I 5p": 80, "Pb 6s": 14, "Br 4p": 4, "Pb 6p": 1, "the rest": 1}, "shares_within_0.3_eV_of_the_conduction_band_bottom_percent": {"Pb 6p": 80, "I 5p": 6, "Br 4p": 1, "the rest": 13}, "shares_of_the_highest_filled_state_percent": {"I 5p": 74, "Pb 6s": 15, "Br 4p": 9, "the rest": 2}, "shares_of_the_lowest_empty_state_percent": {"Pb 6p": 82, "I 5p": 2, "the rest": 15}}, "structure": {"cell": {"a": 4.531, "c": 27.295}, "sites": [["Pb", "2b", "1/3", "2/3", 0], ["Pb", "2b", "1/3", "2/3", 0.2604], ["I", "2a", 0, 0, 0.0697], ["I", "2b", "1/3", "2/3", 0.4307], ["I", "2b", "1/3", "2/3", 0.6906], ["Br", "2a", 0, 0, 0.3181]], "relaxed_in": "r²SCAN+rVV10", "starting_structure": "a calculated one from the Open Quantum Materials Database"}, "ground_state": {"method": "r²SCAN+rVV10", "program": "our DFT code", "energy_above_hull_meV_per_atom": 12, "magnetic_order": "none"}, "notes_on_the_results": {"notes": ["Part of Pb 6p lies far down, among the s bands, which pull its lower mark down to −11.6 eV, and can pull its centre too, which comes out at −3.27 eV, so neither is given as a value."]}, "run_times": {"this_property": ["Our DFT code, r²SCAN+rVV10 single point with density of states (12 atoms, 147 k-points, 588-point k-mesh for the density of states): 49 s on 16 vCPUs (Intel Xeon)."]}}